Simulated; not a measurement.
{"formula": "CaBiCr2O8", "space_group": "F222", "property": "magnetocrystalline anisotropy and orbital moments", "method": {"name": "r²SCAN with spin–orbit coupling, by second variation with a local stand-in for r²SCAN's exchange–correlation kernel in the spins' response", "program": "dft", "known_error": "On 20 ferromagnetic metals in our tests, given their measured structures and orders, it had the measured easy direction for 15 and the anisotropy constant within a factor of two for 10, but another order can reverse its sign."}, "notes": ["The finest k-mesh has 1,728 points, with 99 empty bands and a smearing of 0.1 eV.", "An element's sites are numbered as they come in the structure.", "The remaining notes are on the crystal's structure and ground state.", "r²SCAN+U can choose the wrong magnetic order, or give one to a crystal that really has none.", "With a U, an order of the d orbitals can distort a crystal far more than it really does."], "caution": "The crystal's structure or ground state is in some doubt; see the notes after the results.", "structure": {"cell": {"a": 6.337, "b": 10.206, "c": 10.271}, "sites": [["Ca", "4a", 0, 0, 0], ["Bi", "4d", 0.25, 0.25, 0.75], ["Cr", "4b", 0, 0, 0.5], ["Cr", "4c", 0.25, 0.25, 0.25], ["O", "16k", 0.0865, 0.1599, 0.1612], ["O", "16k", 0.1646, 0.0926, 0.5889]], "relaxed_in": "r²SCAN+U (U = 1 eV on Cr)", "starting_structure": "a calculated one from the Alexandria database"}, "values": {"anisotropy_constant_MJ_per_m3": null}, "ground_state": {"method": "r²SCAN+U", "program": "dft", "energy_above_hull_meV_per_atom": 49, "magnetic_order": "ferromagnetic"}, "notes_on_the_results": {"notes": ["None of the figures below is given as a value, since it is an oxide or a halide that comes out as a metal, which is often false and then spoils the anisotropy.", "Spin–orbit coupling is added to the collinear state by second variation. In r²SCAN the spin moments within atomic spheres are Cr1 0.50, Cr2 0.35 μB. This calculation leaves out the U, so its moments and gap differ from the ground state's. The net spin moment gives μ₀M = 0.07 T.", "The easiest direction comes out as c. Spins along b cost 0.276 meV per magnetic atom more, and along a, the hardest, 0.483. The barrier between the first two is K = 0.53 MJ/m³, to within about 0.12 from the k-points and their smearing.", "Orbital moments within atomic spheres, in second variation, with the spins along c and then along b, and positive where parallel to the atom's spin: Bi −0.021 and −0.018; Cr1 −0.037 and −0.053; Cr2 −0.006 and −0.004 μB.", "The remaining notes are on the crystal's structure and ground state.", "The crystal's structure is within 0.1 Å of space group I-4m2.", "The crystal's relaxation began in space group I-4m2 with 12 atoms in the primitive cell, and didn't keep that symmetry.", "The crystal comes out as a metal with its U, which suits insulators: a U favours moments, and an order of charges or orbitals that would open a gap can be missed."]}, "run_times": {"this_property": ["r²SCAN single point with force-theorem magnetic anisotropy, 2 runs (12 atoms, 6×6×6 k-mesh, spin-polarised): 46 s and 2.9 min (12×12×12 k-mesh for the non-self-consistent bands) on 16 vCPUs (AMD EPYC).", "pymatgen, Ewald sums of magnetic dipoles: 1 s on 4 vCPUs (Intel Xeon).", "Together these used 59 vCPU-minutes."]}}